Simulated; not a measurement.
{"material": "amorphous Bi₃₅Al₁₉Te₄₆ oxide", "nominal_atomic_percent": {"Al": 6.96, "Bi": 12.82, "O": 63.37, "Te": 16.85}, "how_its_cells_were_made": "The learned potential PET-MAD-S 1.6 cooled 6 melts of about 101 atoms (starting temperature 3200 to 3900 K) at 71 to 85 K/ps, with its pressure corrected to DFT's, to 45% of their starting temperature, and then to 300 K in a few ps. VASP, in r²SCAN+rVV10 without spin, then relaxed each glass's atoms and volume at 0 K. Springs kept the hot anions from pairing. So fast a quench leaves more disorder than a real glass has, and the composition may really crystallise or unmix.", "cells": 6, "density": {"method": "The volume that VASP's r²SCAN+rVV10 gave after the learned potential's quench.", "known_error": "It was 4% from the measured density (root mean square) in 45 oxide glasses and dense films.", "g_per_cm3": 6.28}, "thermal_conductivity": {"method": "Calculated by the harmonic theory of Allen and Feldman, in r²SCAN+rVV10 without spin, by our plane-wave PAW DFT code. That relaxed each cell's atoms again at its volume, to 0.003 eV/Å, and found its force constants by perturbation theory, at 500 eV and Γ. They were interpolated to 4×4×4 wavevectors, with the long-ranged forces of the Born charges. A mode's diffusivity sums its couplings to the others by the heat flux, and we gave that sum's delta function a Gaussian's standard deviation of 0.9 to 0.95 meV, which is four spacings of the lower half of the modes. The modes have Bose–Einstein statistics, and the structure is frozen at every temperature. Anharmonicity, the long free paths of sound waves, any electrons' heat and a film's interfaces are left out.", "known_error": "It usually reads low, and it failed its check on films. For about 55 bulk oxide glasses at room temperature, it gave a median 0.8 of the measured value, and 0.65 to 1.1 for eight in ten. About a quarter of those were measured as diffusivities, which we multiplied by our own heat capacities. For 19 oxide and nitride films the median was 0.8 too, but that range was 0.5 to 1.6, and it predicted the changes between one laboratory's films no better than assuming none. In–Zn and In–Ga–Zn oxides read 0.45 to 0.75, and no oxide of Hf or Zr could be checked. Other temperatures are nearly unchecked, and the cold values can be much lower still, as Si₃N₄'s was at 100 K.", "numerical_tests": "In tests on three to fourteen oxide cells each, other k-points, a higher cutoff or HSE06 moved the value at 300 K by under 2%. Twice the atoms moved Al₂O₃'s by 2%, and SiO₂'s by −1 ± 8%. VASP's force constants, with our own sum, agreed within 3% in two cells.", "cautions": ["Some of these results are doubtful; see the notes after them."], "at_300_k_w_per_m_k": 0.47, "its_standard_error_over_the_cells": 0.01, "by_cell_at_300_k_w_per_m_k": {"1": 0.504, "2": 0.446, "3": 0.5, "4": 0.454, "5": 0.427, "6": 0.488}, "thermal_diffusivity_at_300_k_mm2_per_s": 0.232, "by_temperature_w_per_m_k": {"100 K": 0.268, "150 K": 0.346, "200 K": 0.401, "250 K": 0.441, "300 K": 0.47, "400 K": 0.506, "500 K": 0.527, "600 K": 0.539}, "notes_on_the_results": {"cautions": ["In cells 2, 5 and 6, some interpolated modes away from Γ are imaginary, and are left out."]}}, "minimum_thermal_conductivity": {"method": "Cahill and Pohl's formula, for comparison, with the speeds of sound from Voigt's averages of VASP's r²SCAN+rVV10 elastic constants. For those a learned potential proposed how the ions follow a strain.", "known_error": "For about 75 oxides and nitrides, the value at 300 K was a median 1.0 times the measured one, and 0.7 to 1.6 for eight in ten. Such cells' Young's moduli average about a fifth under the measured ones, so the speeds are probably a tenth low.", "longitudinal_and_transverse_speeds_km_per_s": [3.06, 1.73], "at_300_k_w_per_m_k": 0.55, "at_high_temperature_w_per_m_k": 0.57}, "thermodynamics": {"method": "Our harmonic sums over the same r²SCAN+rVV10 modes of our DFT code, at constant volume.", "known_error": "They weren't checked against measurements. They leave out anharmonicity, expansion, the glass transition and the configurational entropy.", "heat_capacity_j_per_g_k": {"100 K": 0.162, "150 K": 0.22, "200 K": 0.264, "250 K": 0.297, "300 K": 0.322, "400 K": 0.354, "500 K": 0.372, "600 K": 0.383}, "vibrational_entropy_at_300_k_j_per_k_and_mole_of_atoms": 24.5, "zero_point_energy_mev_per_atom": 62.2}, "vibrations": {"method": "Our sums over the same harmonic r²SCAN+rVV10 modes and Allen–Feldman diffusivities of our DFT code, with the cells pooled. A participation ratio is 1 where all atoms share a mode's energy equally.", "known_error": "They weren't checked against measurements. In four cells of various glasses, VASP's wavenumbers agreed within about 5 cm⁻¹ (root mean square). So small a cell describes the lowest band poorly, and overstates a localised mode's participation ratio.", "columns": ["per cent of the modes", "their mean diffusivity in mm²/s", "per cent of the conductivity at 300 K", "their mean participation ratio at Γ", "per cent of the infrared intensity at Γ, by the Born charges of every cell"], "by_wavenumber_per_cm": {"0 to 100": [17.8, 0.326, 31.9, 0.24, 2.7], "100 to 200": [19.7, 0.212, 22.0, 0.33, 7.9], "200 to 300": [14.7, 0.228, 16.4, 0.34, 13.0], "300 to 400": [13.0, 0.216, 12.4, 0.29, 15.5], "400 to 500": [9.1, 0.181, 6.3, 0.21, 12.7], "500 to 600": [7.2, 0.158, 3.6, 0.16, 15.2], "600 to 700": [8.3, 0.205, 4.4, 0.18, 19.1], "700 to 800": [7.6, 0.163, 2.6, 0.13, 9.5], "800 to 900": [2.1, 0.06, 0.2, 0.04, 3.6], "900 to 1000": [0.4, 0.019, 0.0, 0.02, 0.7], "1000 to 1100": [0.1, 0.007, 0.0, 0.02, 0.1]}}, "dielectric_response": {"method": "Perturbation theory in r²SCAN+rVV10 by our DFT code, on a shifted 2×2×2 mesh, with the ions' part from the harmonic modes at Γ. One soft mode can dominate that part in a cell, so these are medians over every cell.", "known_error": "These weren't themselves checked against measurements. In 356 oxide cells both constants were a median 2% above those of a method in VASP, whose static constant erred by about 25% against measured oxides. That one was 1.6 to 1.8 times too high for five of nine films with much La or Zr, and only 0.4 to 0.6 of the four highest measured constants, those of Nb₂O₅, SrTa₂O₆, LaLuO₃ and a bismuth borate.", "electronic_dielectric_constant": 4.4, "static_dielectric_constant": 22.2, "mean_born_charges_e": {"Al": 2.98, "Bi": 4.2, "O": -2.19, "Te": 3.83}}, "run_times": ["r²SCAN+rVV10 relaxation, perturbation theory with a field and Allen–Feldman sums in our DFT code, 6 runs (101 atoms): 774 to 861 s each on 16 vCPUs (AMD EPYC)."]}